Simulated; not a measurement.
{"formula": "AcHCl2", "space_group": "P2_1/m", "property": "relaxed structure and formation energy", "method": {"name": "r²SCAN", "program": "dft", "known_error": "On oxides and halides in our tests, it missed measured formation enthalpies by 0.07 eV per atom and volumes by 1% on average."}, "notes": ["The values with spin–orbit coupling rest on a further run, with no atom moved. All the others leave it out.", "The hull is built from a list of measured and predicted phases of these elements, in the same method. Most of those were relaxed by a learned potential and then loosely by DFT, which in a few left the potential's cell as it was.", "The formation energy leaves out zero-point energy, which matters with so much hydrogen.", "A label such as Cl1 counts that element's sites, in the structure's order.", "The formation energy is relative to fcc Ac, H₂ molecules and Cl₂ molecules.", "Our list of phases has no other structure of this formula, so none was compared.", "Actinium has no stable isotope, so this crystal is radioactive.", "The gap of a halide in r²SCAN is typically 25 to 35% too narrow, by our tests."], "structure": {"cell": {"a": 6.988, "b": 4.288, "c": 6.879, "beta": 109.13}, "sites": [["Ac", "2e", 0.1659, 0.25, 0.3471], ["H", "2e", 0.8725, 0.25, 0.472], ["Cl", "2e", 0.1284, 0.25, 0.8874], ["Cl", "2e", 0.5543, 0.25, 0.7144]], "relaxed_in": "r²SCAN", "before_relaxation": {"source": "a calculated one from the Alexandria database", "space_group": "P2_1/m", "cell": {"a": 6.939, "b": 4.283, "c": 7.031, "beta": 109.64}, "sites": [["Ac", "2e", 0.1621, 0.25, 0.3425], ["H", "2e", 0.8767, 0.25, 0.4783], ["Cl", "2e", 0.1316, 0.25, 0.892], ["Cl", "2e", 0.5522, 0.25, 0.7089]]}}, "values": {"formation_energy_eV_per_atom": -2.136, "energy_above_hull_meV_per_atom": 21, "cohesive_energy_eV_per_atom": 4.25, "band_gap_eV": 4.6, "gap_is_direct": false, "least_direct_gap_eV": 4.63, "density_g_per_cm3": 5.1, "volume_Å3_per_atom": 24.34, "magnetic_order": "none", "formation_energy_with_spin_orbit_eV_per_atom": -2.131, "band_gap_with_spin_orbit_eV": 4.59, "least_direct_gap_with_spin_orbit_eV": 4.61, "dimensions_of_bonding": 3, "is_polar": false, "nearest_neighbours_Å": {"Ac–H": 2.47, "H–Cl": 2.83, "Ac–Cl": 3.02}, "neighbours": {"Ac": "3 H (1 at 2.47 and 2 at 2.54 Å) and 6 Cl (2 at 3.02, 3 at 3.04 and 1 at 3.09 Å) [1 more Cl at 3.81 Å]", "H": "3 Ac (1 at 2.47 and 2 at 2.54 Å)", "Cl1": "1 H at 2.83 Å and 3 Ac (2 at 3.04 and 1 at 3.09 Å)", "Cl2": "3 Ac (2 at 3.02 and 1 at 3.04 Å)"}, "lowest_mixture_of_other_formulas": [{"formula": "AcCl3", "space_group": "P6_3/m", "share_of_atoms": 0.5, "formation_energy_eV_per_atom": -2.89, "structure_is_from": "the Materials Project"}, {"formula": "AcH2Cl", "space_group": "Pmmn", "share_of_atoms": 0.5, "formation_energy_eV_per_atom": -1.423, "structure_is_from": "Alexandria"}], "energy_above_that_mixture_meV_per_atom": 21}, "notes_on_the_results": {"notes": ["DFT reaches this structure both by itself and after a learned potential has taken the relaxation's first steps. No distortion of lower symmetry was looked for, except any that an order of spins or orbitals brings, so the crystal may be unstable against one.", "Through its 3 H and 6 Cl, Ac shares faces with 2 Ac, and edges with 6 Ac.", "No moments survive from a start with parallel spins.", "The band gap is indirect, from the zone-boundary point k = (0, 0, 0.5) to the zone-boundary point k = (0.5, 0, −0.5). The least direct gap lies at the zone-boundary point k = (0, 0, 0.5). Here k is in the reciprocal axes of the conventional cell."]}, "run_times": {"relaxation_and_ground_state": ["The learned potential PET-MAD, first guess at the structure, which DFT may not use (8 atoms): 10 s on 4 vCPUs (AMD EPYC).", "r²SCAN single point, 4 runs (8 atoms): from 8 s (32 k-points) to 32 s (48 k-points, spin-polarised) on 4 vCPUs (Intel Xeon), summing to 96 s.", "r²SCAN relaxation, 3 runs (8 atoms): from 16 s (32 k-points, 2 steps) to 1.9 min (48 k-points, 13 steps) on 4 vCPUs (Intel Xeon), summing to 2.5 min.", "r²SCAN single point with band energies, 4 runs (8 atoms, 48 k-points): from 12 s (bands at 11 k-points) to 39 s (bands at 116 k-points) on 4 vCPUs (Intel Xeon), summing to 82 s.", "r²SCAN+SOC single point with band energies (8 atoms, 32 k-points, bands at 13 k-points): 10 s on 16 vCPUs (AMD EPYC).", "Together these used 25 vCPU-minutes."]}}